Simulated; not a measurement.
{"formula": "SrLaAgS3", "space_group": "Pnma", "property": "band gap", "method": {"name": "HSE06, without phonons or spin–orbit coupling, but for the values that name the coupling", "program": "dft", "known_error": "In our tests on 80 compounds of Cu or Ag, HSE06 missed the measured gap by 0.35 eV on average, and was usually too narrow."}, "values": {"band_gap_eV": 2.7, "gap_type": "direct", "valence_top_at": "Γ", "conduction_bottom_at": "Γ", "least_direct_gap_eV": 2.7, "band_gap_with_spin_orbit_eV": 2.69}, "structure": {"cell": {"a": 10.84, "b": 4.144, "c": 13.128}, "sites": [["Ag", "4c", 0.2321, 0.25, 0.2268], ["Sr", "4c", 0.2919, 0.25, 0.5001], ["La", "4c", 0.0165, 0.25, 0.7303], ["S", "4c", 0.0418, 0.25, 0.1175], ["S", "4c", 0.2571, 0.25, 0.8388], ["S", "4c", 0.4009, 0.25, 0.0964]], "relaxed_in": "r²SCAN+rVV10", "starting_structure": "a calculated one from the Open Quantum Materials Database"}, "ground_state": {"method": "r²SCAN+rVV10", "program": "dft", "energy_above_hull_meV_per_atom": 37, "band_gap_eV": 2.18, "magnetic_order": "none"}, "notes_on_the_results": {"notes": ["The gap with spin–orbit coupling is HSE06's, less the 0.01 eV that the coupling takes from the gap in r²SCAN on this structure."]}, "run_times": {"this_property": ["HSE06 single point with band energies (24 atoms, 24 k-points, bands at 3 k-points): 34 s on 32 vCPUs (AMD EPYC).", "r²SCAN single point (24 atoms, 20 k-points): 16 s on 4 vCPUs (AMD EPYC).", "r²SCAN single point (24 atoms, 72 k-points): 13 s on 16 vCPUs (AMD EPYC).", "r²SCAN single point with band energies (24 atoms, 20 k-points, bands at 42 k-points): 20 s on 16 vCPUs (AMD EPYC).", "r²SCAN single point with band energies (24 atoms, 20 k-points, bands at 4 k-points): 20 s on 4 vCPUs (AMD EPYC).", "r²SCAN+SOC single point with band energies (24 atoms, 20 k-points, with a search for the band edges over many further k-points): 32 s on 16 vCPUs (AMD EPYC).", "Together these used 38 vCPU-minutes.", "Of these, the runs added for a study of the band edges with spin–orbit coupling (methods run: r²SCAN, r²SCAN+SOC) used 20 vCPU-minutes.", "A calculation may also rest on runs that weren't added for it."]}}